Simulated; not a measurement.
{"material": "amorphous SiO₂/largely crystalline HfO₂ with an oxide layer of 75% Th and 25% Mg", "family": "dipole layers between amorphous silica and largely crystalline hafnia", "design": {"dopant": "Th", "codopant": "Mg", "share": 25}, "added_cations_1e14_per_cm2": {"Mg": 1.81, "Th": 5.44}, "method": "Learned potentials made this structure. NEP89 quenched the two films, and PET-MAD relaxed them, and then, with every mass set to 25 u, melted the middle of the stack at 5000 K, held it at 3200 K for 4.5 ps, cooled it to 1400 K in 9 ps and then to 100 K, and relaxed it. r²SCAN at 500 eV (PAW, Γ point, dipole correction) then relaxed it for up to 12 steps, towards 0.12 eV/Å. Atoms tagged 0 stayed where the potentials put them, and those tagged 2 moved as one body. The undoped stacks' and crystalline oxides' values were calculated beforehand in the DFT code, with the same PAW files. A threshold shift is the vacuum step of a blank, which is the same stack with a layer of HfO₂, less this stack's.", "check_against_measurements": "This method missed its check: for six elements, differences between mean shifts were 0.32 V off, where 0.25 was allowed and predicting no change gives 0.44. That supports a large change's direction, and not its size. The other quantities are unchecked. No measured shift was compared for Th.", "limits": "There is no silicon channel, gate metal or fixed charge, and the layer was put at the interface by hand. The potentials have no explicit long-range electrostatics. PET-MAD's energies favour large dipoles more than r²SCAN's do, so it probably exaggerates differences between layers. The slab's free faces can set its gap. The melt's height is fixed by an assumed volume for each oxide, which the added thickness mostly repeats.", "note": "This is one small glass. Its step scatters from glass to glass by 0.6 to 1.2 V, depending on the layer, so only the mean of many is a prediction. A state's shares are as the DFT code divides it among the atoms, and another division would give other shares.", "zero_of_the_shifts": "The blank only adds HfO₂ to HfO₂, which should shift nothing, yet its vacuum step lies 0.26 ± 0.05 V from that of the stack with no layer, for an unknown cause. So the zero of these shifts is unsure by about that much, and those from the blank were mostly more negative than the measured ones.", "threshold_shift_of_all_cells_V": {"mean": -0.426, "standard_error": 0.066, "cells": 126, "mean_from_the_stack_with_no_layer": -0.151}, "r2SCAN": {"vacuum_step_hafnia_less_silica_eV": -0.88, "slab_gap_eV": 4.121, "highest_filled_state_shares": {"Si": 0.0, "O": 0.95, "Hf": 0.04, "Th": 0.0, "Mg": 0.0}, "lowest_empty_state_shares": {"Si": 0.14, "O": 0.59, "Hf": 0.05, "Th": 0.21, "Mg": 0.01}, "threshold_shift_V": -1.033, "largest_force_left_eV_per_angstrom": 0.109, "dopants": {"Mg": {"effective_coordination_number": 3.9, "oxygen_bond_angstrom": 1.957, "share_of_its_oxygens_on_Si": 0.57, "share_of_its_oxygens_on_Hf": 0.29}, "Th": {"effective_coordination_number": 5.54, "oxygen_bond_angstrom": 2.316, "share_of_its_oxygens_on_Si": 0.33, "share_of_its_oxygens_on_Hf": 0.75}}, "Si_O_Si_bridges": 41, "oxygens_on_one_Si": 14, "O_O_bonds": 0}, "structure_from_the_learned_potentials": {"cell_angstrom": [10.5, 10.5, 30.0], "elements": "Si Si O O O O Si Si O Si Si Si O O Si O O O O O Si Si Si O Si Si O O Si Si O Si O O O O O Si Si O O O O O O O O O O O Si O Si O O O Si O O O Si O O O O O O O O Si Si O O O O O O O O Hf Hf O Hf Hf O O Hf O O Hf Hf O O O Hf O O O O O O O Hf O O Hf Hf Hf Hf O O Hf Hf O O O Hf Hf O O O O O O Hf O O Hf Hf O O O O Hf O O Hf O O O Hf O Hf O O O O Th O O O Th Th O Th O Mg O O O O Th O O Th Mg", "tags": "0101000101110111110101010110000011101111000110111011010110100001100110101222221122222221122112121212111111122221122122211121221212122111112211111111111111111111111111", "positions_angstrom": [[0.085, 1.847, 6.565], [1.02, 8.069, 9.558], [5.733, 1.923, 9.227], [2.767, 1.091, 12.627], [9.48, 2.924, 5.933], [9.494, 8.159, 6.504], [8.336, 3.964, 6.56], [1.725, 7.741, 12.403], [6.788, 7.422, 6.275], [4.361, 0.856, 12.744], [6.958, 1.231, 10.034], [5.702, 10.008, 15.235], [6.843, 3.628, 5.986], [1.201, 4.244, 11.559], [5.647, 9.007, 10.962], [4.949, 2.433, 12.529], [6.199, 7.65, 11.806], [2.697, 6.519, 11.97], [8.656, 5.58, 6.456], [9.158, 9.483, 13.358], [0.212, 9.227, 6.856], [1.542, 1.812, 13.431], [4.4, 2.756, 8.832], [0.924, 0.864, 14.584], [8.275, 7.118, 6.936], [8.861, 7.06, 9.941], [1.362, 8.64, 11.055], [4.267, 8.167, 5.493], [3.259, 9.254, 6.243], [3.869, 7.798, 8.612], [1.657, 8.867, 6.132], [5.261, 3.991, 6.247], [6.331, 4.77, 12.362], [7.968, 5.914, 10.689], [2.466, 8.44, 13.654], [4.216, 2.88, 5.622], [5.241, 8.448, 15.072], [4.516, 1.659, 16.812], [7.099, 6.259, 12.017], [3.727, 3.424, 10.139], [1.594, 2.156, 6.016], [10.28, 0.24, 6.369], [2.362, 7.375, 9.04], [4.783, 8.204, 9.873], [0.188, 7.307, 12.9], [8.092, 7.309, 8.557], [8.376, 1.386, 9.305], [4.729, 10.062, 11.828], [7.182, 2.16, 11.383], [3.715, 9.208, 7.814], [6.529, 3.049, 12.561], [4.955, 0.466, 14.177], [5.203, 6.975, 6.172], [9.339, 4.223, 12.94], [8.313, 3.641, 8.141], [8.899, 8.263, 11.051], [9.269, 8.08, 12.635], [0.012, 2.103, 8.166], [10.431, 6.834, 9.625], [4.516, 6.73, 7.612], [3.172, 1.799, 6.292], [5.078, 5.465, 5.547], [3.427, 1.845, 7.903], [9.655, 3.416, 10.414], [7.287, 10.074, 15.273], [3.462, 0.288, 5.736], [4.916, 3.97, 7.859], [7.222, 2.585, 13.923], [6.7, 10.112, 10.337], [9.313, 2.744, 9.034], [10.29, 3.543, 11.889], [0.502, 9.185, 8.474], [3.287, 4.198, 18.422], [4.266, 4.311, 22.694], [1.789, 2.555, 24.452], [4.598, 6.06, 24.506], [9.848, 2.553, 24.506], [1.789, 6.058, 24.452], [4.41, 6.843, 17.116], [9.176, 9.072, 17.967], [3.155, 9.557, 22.979], [7.038, 9.559, 24.45], [5.743, 7.806, 24.08], [0.492, 4.302, 24.081], [4.266, 0.808, 22.695], [1.738, 7.808, 22.493], [0.491, 7.804, 24.08], [7.354, 5.278, 15.341], [8.581, 0.518, 18.753], [0.494, 0.803, 24.082], [8.406, 9.556, 22.979], [2.118, 3.252, 13.915], [2.805, 5.949, 20.784], [9.518, 0.805, 22.694], [4.45, 3.046, 19.577], [6.988, 7.804, 22.493], [0.316, 2.067, 19.787], [1.789, 9.556, 24.452], [0.24, 9.467, 20.461], [7.04, 6.059, 24.453], [1.905, 0.149, 18.524], [0.745, 2.336, 17.071], [7.426, 4.357, 20.006], [2.959, 9.674, 20.833], [8.528, 2.274, 16.31], [1.153, 7.664, 20.399], [1.377, 0.51, 20.447], [3.154, 6.06, 22.979], [5.741, 0.806, 24.081], [4.597, 9.556, 24.506], [7.036, 2.556, 24.451], [1.552, 0.415, 16.56], [6.959, 7.942, 20.379], [9.849, 6.054, 24.504], [1.738, 4.307, 22.496], [4.16, 1.471, 18.393], [8.405, 2.554, 22.98], [8.405, 6.054, 22.978], [4.595, 2.56, 24.507], [8.135, 9.5, 20.901], [6.391, 2.511, 19.459], [7.33, 8.454, 18.405], [9.516, 4.302, 22.695], [8.317, 2.636, 20.913], [3.155, 2.559, 22.979], [6.988, 0.806, 22.494], [5.741, 10.193, 20.032], [5.74, 4.308, 24.082], [9.683, 5.857, 17.704], [6.985, 4.308, 22.496], [2.541, 7.712, 18.928], [1.738, 0.809, 22.494], [9.516, 7.805, 22.692], [3.88, 6.149, 19.062], [10.236, 7.604, 18.727], [7.892, 6.18, 20.796], [7.318, 0.842, 20.353], [5.41, 4.855, 19.834], [4.267, 7.808, 22.692], [9.848, 9.554, 24.505], [9.542, 2.164, 18.065], [7.562, 5.587, 18.174], [3.323, 7.739, 15.342], [8.92, 7.527, 16.562], [10.297, 5.085, 15.937], [5.393, 2.923, 16.491], [10.05, 10.348, 16.601], [1.091, 4.21, 20.233], [2.758, 5.858, 15.09], [8.184, 6.853, 13.156], [1.073, 5.274, 18.164], [3.211, 4.425, 12.043], [6.705, 6.915, 16.574], [0.186, 2.024, 12.51], [1.94, 4.18, 16.262], [2.618, 9.202, 16.431], [9.113, 5.426, 14.394], [9.278, 4.024, 18.825], [0.119, 6.028, 20.759], [2.99, 2.514, 20.827], [3.075, 1.746, 16.07], [4.016, 9.519, 18.822], [5.15, 0.115, 16.651], [5.114, 7.578, 19.769], [8.978, 0.861, 14.568], [7.041, 3.409, 15.714]]}, "structure_after_r2SCAN": {"cell_angstrom": [10.5, 10.5, 30.0], "elements": "Si Si O O O O Si Si O Si Si Si O O Si O O O O O Si Si Si O Si Si O O Si Si O Si O O O O O Si Si O O O O O O O O O O O Si O Si O O O Si O O O Si O O O O O O O O Si Si O O O O O O O O Hf Hf O Hf Hf O O Hf O O Hf Hf O O O Hf O O O O O O O Hf O O Hf Hf Hf Hf O O Hf Hf O O O Hf Hf O O O O O O Hf O O Hf Hf O O O O Hf O O Hf O O O Hf O Hf O O O O Th O O O Th Th O Th O Mg O O O O Th O O Th Mg", "tags": "0101000101110111110101010110000011101111000110111011010110100001100110101222221122222221122112121212111111122221122122211121221212122111112211111111111111111111111111", "positions_angstrom": [[0.085, 1.847, 6.565], [1.019, 8.075, 9.565], [5.733, 1.923, 9.227], [2.689, 1.124, 12.644], [9.48, 2.924, 5.933], [9.494, 8.159, 6.504], [8.336, 3.964, 6.56], [1.692, 7.803, 12.411], [6.788, 7.422, 6.275], [4.284, 0.887, 12.727], [6.953, 1.243, 10.05], [5.58, 10.051, 15.24], [6.843, 3.628, 5.986], [1.145, 4.301, 11.533], [5.607, 9.037, 10.974], [4.888, 2.457, 12.498], [6.157, 7.689, 11.829], [2.656, 6.562, 12.016], [8.656, 5.58, 6.456], [9.056, 9.519, 13.376], [0.212, 9.227, 6.856], [1.461, 1.86, 13.436], [4.4, 2.756, 8.832], [0.799, 0.958, 14.602], [8.275, 7.118, 6.936], [8.846, 7.088, 9.956], [1.363, 8.681, 11.04], [4.267, 8.167, 5.493], [3.259, 9.254, 6.243], [3.869, 7.798, 8.612], [1.657, 8.867, 6.132], [5.261, 3.991, 6.247], [6.278, 4.802, 12.343], [7.935, 5.951, 10.697], [2.41, 8.54, 13.649], [4.216, 2.88, 5.622], [5.105, 8.502, 15.059], [4.373, 1.702, 16.818], [7.058, 6.296, 12.017], [3.714, 3.429, 10.127], [1.594, 2.156, 6.016], [10.28, 0.24, 6.369], [2.362, 7.375, 9.04], [4.785, 8.208, 9.868], [0.152, 7.386, 12.895], [8.092, 7.309, 8.557], [8.377, 1.391, 9.328], [4.656, 10.099, 11.804], [7.148, 2.18, 11.394], [3.715, 9.208, 7.814], [6.465, 3.079, 12.545], [4.885, 0.521, 14.162], [5.203, 6.975, 6.172], [9.306, 4.268, 12.954], [8.313, 3.641, 8.141], [8.864, 8.304, 11.049], [9.218, 8.124, 12.64], [0.012, 2.103, 8.166], [10.419, 6.852, 9.651], [4.516, 6.73, 7.612], [3.172, 1.799, 6.292], [5.078, 5.465, 5.547], [3.427, 1.845, 7.903], [9.606, 3.463, 10.402], [7.165, 10.107, 15.324], [3.462, 0.288, 5.736], [4.916, 3.97, 7.859], [7.134, 2.645, 13.924], [6.677, 10.135, 10.368], [9.313, 2.744, 9.034], [10.242, 3.595, 11.881], [0.502, 9.185, 8.474], [3.156, 4.296, 18.314], [4.05, 4.449, 22.722], [1.574, 2.694, 24.479], [4.383, 6.199, 24.533], [9.632, 2.692, 24.534], [1.574, 6.196, 24.48], [4.259, 7.065, 17.182], [8.985, 9.178, 17.997], [2.94, 9.696, 23.006], [6.822, 9.697, 24.478], [5.528, 7.945, 24.108], [0.276, 4.441, 24.109], [4.05, 0.947, 22.722], [1.522, 7.946, 22.521], [0.275, 7.942, 24.108], [7.177, 5.362, 15.331], [8.363, 0.635, 18.756], [0.278, 0.942, 24.109], [8.191, 9.695, 23.006], [2.049, 3.303, 13.912], [2.57, 6.064, 20.792], [9.302, 0.943, 22.721], [4.225, 3.156, 19.553], [6.773, 7.942, 22.521], [0.126, 2.157, 19.793], [1.574, 9.694, 24.479], [0.055, 9.604, 20.441], [6.824, 6.197, 24.481], [1.789, 0.276, 18.544], [0.563, 2.417, 17.09], [7.199, 4.494, 20.026], [2.776, 9.788, 20.859], [8.39, 2.358, 16.31], [0.951, 7.788, 20.422], [1.212, 0.626, 20.461], [2.939, 6.198, 23.007], [5.525, 0.945, 24.109], [4.382, 9.695, 24.533], [6.82, 2.694, 24.478], [1.384, 0.488, 16.596], [6.715, 8.12, 20.421], [9.633, 6.193, 24.531], [1.522, 4.445, 22.523], [4.061, 1.533, 18.407], [8.189, 2.692, 23.007], [8.19, 6.193, 23.006], [4.38, 2.698, 24.534], [7.975, 9.627, 20.928], [6.159, 2.62, 19.565], [7.131, 8.531, 18.416], [9.3, 4.441, 22.722], [8.137, 2.765, 20.934], [2.94, 2.697, 23.006], [6.772, 0.944, 22.522], [5.604, 10.193, 20.106], [5.525, 4.446, 24.11], [9.52, 5.959, 17.742], [6.77, 4.446, 22.523], [2.33, 7.832, 18.944], [1.523, 0.947, 22.521], [9.301, 7.944, 22.719], [3.648, 6.247, 19.069], [10.065, 7.721, 18.738], [7.63, 6.313, 20.816], [7.132, 0.957, 20.384], [5.182, 4.96, 19.822], [4.051, 7.947, 22.72], [9.632, 9.692, 24.533], [9.354, 2.277, 18.095], [7.391, 5.68, 18.184], [3.174, 7.832, 15.38], [8.752, 7.627, 16.596], [10.125, 5.168, 15.981], [5.265, 2.942, 16.462], [9.888, 10.415, 16.615], [0.804, 4.318, 20.322], [2.596, 5.96, 15.186], [8.147, 6.883, 13.151], [0.897, 5.344, 18.227], [3.15, 4.448, 12.028], [6.549, 7.022, 16.603], [0.146, 2.075, 12.469], [1.751, 4.242, 16.286], [2.404, 9.268, 16.44], [8.95, 5.433, 14.423], [9.09, 4.13, 18.856], [-0.128, 6.176, 20.778], [2.768, 2.668, 20.831], [2.922, 1.786, 16.103], [3.849, 9.57, 18.849], [4.986, 0.148, 16.645], [4.889, 7.648, 19.801], [8.853, 0.896, 14.61], [6.901, 3.481, 15.707]]}, "run_times": ["melt and quench of 2 cells with the learned potential PET-MAD, 64 runs (166 atoms): 3,061 to 6,061 s each on 4 vCPUs (AMD EPYC, Intel Xeon).", "r²SCAN relaxation, 127 runs (166 atoms): 162 to 914 s each on 16 vCPUs (AMD EPYC, Intel Xeon).", "HSE06 single point, 4 runs (166 atoms): 492 to 948 s each on 16 vCPUs (AMD EPYC, Intel Xeon)."]}